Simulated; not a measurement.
{"formula": "La2Pd4InAs3", "space_group": "P-4m2", "property": "electric field gradients and quadrupole couplings", "method": {"name": "r²SCAN", "program": "dft", "known_error": "In our tests on 74 crystals, 83 quadrupole couplings of various elements lay typically 10% from the measured ones, and within 25% four times in five, though small ones can be far off."}, "notes": ["The gradients are for atoms at rest. Vzz is the tensor's principal value of largest size. A coupling is the size of eQVzz/h, for the isotope's tabulated quadrupole moment Q (Stone, IAEA, INDC(NDS)-0833, 2021). A site's number counts its element's sites in the structure's order.", "Spin–orbit coupling is left out, which can move the gradients at and beside In. In our tests it moved some heavy elements' by next to nothing, and Bi's in Bi₂Se₃ by over half."], "caution": "Some of these results are doubtful; see the notes after them.", "structure": {"cell": {"a": 4.295, "c": 10.978}, "sites": [["La", "2g", 0, 0.5, 0.2311], ["Pd", "1a", 0, 0, 0], ["Pd", "1b", 0.5, 0.5, 0], ["Pd", "2g", 0, 0.5, 0.6459], ["In", "1c", 0.5, 0.5, 0.5], ["As", "1d", 0, 0, 0.5], ["As", "2g", 0, 0.5, 0.8693]], "relaxed_in": "r²SCAN", "starting_structure": "a calculated one from the Alexandria database"}, "values": {"sites": {"La": {"Vzz_1e21_V_per_m2": -5.96, "asymmetry": 0.63, "isotope": "139La", "quadrupole_coupling_size_MHz": 29.7, "highest_NQR_line_MHz": 6.1}, "Pd1": {"Vzz_1e21_V_per_m2": null}, "Pd2": {"Vzz_1e21_V_per_m2": null}, "Pd3": {"Vzz_1e21_V_per_m2": null}, "In": {"Vzz_1e21_V_per_m2": -14.3, "asymmetry": 0.0, "isotope": "115In", "quadrupole_coupling_size_MHz": 268, "highest_NQR_line_MHz": 44.6}, "As1": {"Vzz_1e21_V_per_m2": -9.47, "asymmetry": 0.0, "Vzz_axis": "along c", "isotope": "75As", "quadrupole_coupling_size_MHz": 71.2, "highest_NQR_line_MHz": 35.6}, "As2": {"Vzz_1e21_V_per_m2": -3.5, "asymmetry": 0.69, "Vzz_axis": "at right angles to c", "isotope": "75As", "quadrupole_coupling_size_MHz": 26.3, "highest_NQR_line_MHz": 14.1}}}, "ground_state": {"method": "r²SCAN", "program": "dft", "energy_above_hull_meV_per_atom": 77, "magnetic_order": "none"}, "notes_on_the_results": {"notes": ["In 10²¹ V/m², Vzz comes out as +1.55 (asymmetry 0.00) at Pd1, +0.96 (asymmetry 0.00) at Pd2 and −5.36 (asymmetry 0.32) at Pd3. That isn't given as a value, since it's what is left of large parts that cancel, on which our codes have disagreed.", "By Löwdin's projections, As1's p orbital along the axis of Vzz holds 1.33 electrons, and the two across it 1.14 each on average; As2's p orbital along the axis of Vzz holds 1.28 electrons, and the two across it 1.23 each on average. These counts move charge from anions to cations, so they compare only between sites with like neighbours, and to about 0.03 electron. In our tests an imbalance of under 0.2 electron followed the gradient poorly.", "At La and In, a coarser mesh of k-points may change the gradient by up to a quarter, or by 0.04 × 10²¹ V/m² where it is small."]}, "run_times": {"this_property": ["r²SCAN single point with electric field gradients, 2 runs (10 atoms): 18 s (968 k-points) and 34 s (1,960 k-points) on 16 vCPUs (AMD EPYC).", "r²SCAN single point (10 atoms, 432 k-points): 50 s on 4 vCPUs (AMD EPYC).", "Together these used 17 vCPU-minutes."]}}